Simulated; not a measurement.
{"film": "amorphous InGaZnO₄ of low density (5.53 g/cm³)", "defect": "none", "method": "Plane-wave PAW DFT in VASP 6.6.1, with the potentials In_d, Ga_d_GW, Zn, O and H, at 450 eV, in a periodic amorphous cell of about 72 metal atoms, made self-consistent at the one k-point (¼, ¼, ¼). Each run begins with a rough one in PBEsol, which in a charged cell gives a BRMIX warning, as it starts from neutral atoms. Every run is a single point at a structure that r²SCAN relaxed in our DFT code, in a cell that a learned potential had quenched. r²SCAN and LAK are meta-GGAs, and HSE06 is a screened hybrid. A quadrupole coupling, as NMR sees it, is C_Q = eQV_zz/h, where V_zz is the largest principal value in size of the electric field gradient at the nucleus, with the atoms at rest and no spin. η is that tensor's asymmetry, from 0 to 1, and near 1 the sign of C_Q means little. Q is 2.85783 for ²H, −25.58 for ¹⁷O, 772 for ¹¹⁵In, 107 for ⁷¹Ga and 122 for ⁶⁷Zn, in mb (Pyykkö, Mol. Phys. 116, 1328, 2018), the last good to 8%. The cores are frozen, so their polarisation is left out. Semicore r²SCAN frees the s and p shells under the metals' d shells, with their _sv_GW potentials at 520 eV. In, Ga and Zn count as bonded to O within 2.65, 2.35 and 2.5 Å, and to H within 2.45, 2.2 and 2.25, and H to O within 1.3.", "film's_making": "The film is modelled by 8 cubic, periodic and stoichiometric cells of 168 atoms, with no surface and no hydrogen of their own. A learned potential cooled each from a melt, at 10 K/ps from 1,900 to 700 K, in a swollen box that it then released, which left it less dense, with wider voids. r²SCAN relaxed the cells to zero pressure, though a cube keeps a shear stress of about 1 GPa, and aged them: it put a vacancy (neutral, and +2) or a proton at each O, or a hydride beside each metal atom, relaxed, undid that and relaxed again, and kept any form that was over 0.04 eV lower with no O–O or metal–metal bond. A wider search can still find lower ones. A sputtered or ALD film isn't made so, and its structure may differ.", "known_errors": "Against PySCF's r²SCAN with all electrons in 11 small molecules, the gradients at In, Ga and Zn were on average 10 to 12% too small with the usual potentials, and 2 to 4% with semicore ones, which free the next s and p shells. With either they were about 4% too small at O, and 3% too large at H. In four cells of amorphous InGaZnO₄, semicore potentials raised In's by 10%, Ga's by 9% and Zn's by 4%. No value here is corrected for that. In five defects' cells with the usual potentials, a cutoff of 600 eV or four k-points moved an element's in r²SCAN by under 1% on average. No larger cell was tried, and no second code has repeated a film.", "lab_check": "Against seven measured couplings of Zn, Ga and O in crystalline oxides and hydroxides, r²SCAN's median miss was 20%, which misses our bar of 15%, LAK's 20% and HSE06's 18%. r²SCAN's were 20 to 26% too small at three Ga, 43% at the one Zn, and up to 17% too large at three O. With semicore potentials, which we tried afterwards, its median miss was 18%. We found none at In or H, or in a film.", "series": "Quadrupole couplings: perfect cells of amorphous InGaZnO₄ of low density (5.53 g/cm³)", "cell": {"name": "cell 8", "atoms": "In24 Ga24 Zn24 O96", "side_Å": 13.19, "film's_density_g/cm³": 5.53}, "¹¹⁵In": {"columns": "the atom (and its neighbours), its shortest and longest bonds in Å, C_Q in MHz in r²SCAN, LAK, HSE06 and semicore r²SCAN, and η in r²SCAN", "rows": ["0 (6 O) 2.06 2.30 -204 -204 -215 -216 0.69", "1 (5 O) 2.06 2.18 -193 -191 -203 -213 0.48", "2 (6 O) 2.06 2.36 218 217 228 220 0.44", "3 (5 O) 2.07 2.27 168 166 179 192 0.76", "4 (5 O) 2.07 2.20 46 45 51 59 0.33", "5 (6 O) 2.08 2.55 -188 -187 -201 -199 0.42", "6 (5 O) 2.04 2.23 248 244 262 273 0.94", "7 (6 O) 2.11 2.24 146 144 155 160 0.50", "8 (5 O) 2.10 2.22 -149 -147 -158 -164 0.56", "9 (5 O) 2.06 2.36 471 463 495 515 0.34", "10 (5 O) 2.04 2.28 307 301 326 335 0.49", "11 (4 O) 2.02 2.07 139 138 146 169 0.45", "12 (6 O) 2.08 2.36 -155 -152 -163 -165 0.56", "13 (5 O) 2.11 2.18 246 241 258 269 0.26", "14 (5 O) 2.07 2.28 -253 -251 -268 -271 0.78", "15 (6 O) 2.05 2.42 -204 -202 -215 -218 0.72", "16 (5 O) 2.05 2.59 -278 -276 -295 297 0.93", "17 (5 O) 2.06 2.19 204 201 219 229 0.86", "18 (5 O) 2.03 2.16 -196 -194 -208 210 0.95", "19 (5 O) 2.04 2.21 -227 -225 -243 -243 0.92", "20 (6 O) 2.10 2.28 -130 -129 -137 -136 0.66", "21 (6 O) 2.07 2.48 -311 -310 -330 -340 0.58", "22 (6 O) 2.14 2.33 116 114 124 131 0.13", "23 (6 O) 2.11 2.34 -204 -202 -212 -213 0.94"], "mean_size_of_C_Q_MHz": {"all": {"r²SCAN": 208, "LAK": 206, "HSE06": 221, "semicore r²SCAN": 227}, "the 13 with 5 O": {"r²SCAN": 230, "LAK": 227, "HSE06": 243, "semicore r²SCAN": 252}, "the 10 with 6 O": {"r²SCAN": 188, "LAK": 186, "HSE06": 198, "semicore r²SCAN": 200}}}, "⁷¹Ga": {"columns": "the atom (and its neighbours), its shortest and longest bonds in Å, C_Q in MHz in r²SCAN, LAK, HSE06 and semicore r²SCAN, and η in r²SCAN", "rows": ["24 (4 O) 1.81 1.88 -11.8 -11.7 -12.3 -12.8 0.96", "25 (4 O) 1.82 1.85 -7.4 -7.4 -7.7 -8.4 0.68", "26 (4 O) 1.84 1.91 12.5 12.4 12.9 13.2 0.82", "27 (4 O) 1.84 1.86 -6.9 -6.9 -7.2 -7.9 0.98", "28 (4 O) 1.84 1.87 11.5 11.3 11.8 12.1 0.59", "29 (5 O) 1.84 2.26 -14.4 -14.4 -14.7 -15.3 0.76", "30 (4 O) 1.82 1.90 20.9 20.8 21.4 23.1 0.53", "31 (4 O) 1.79 1.92 26.5 26.4 27.2 28.9 0.44", "32 (4 O) 1.83 1.88 -10.6 -10.5 -11.0 -11.4 0.64", "33 (4 O) 1.78 1.97 -21.4 -21.5 -22.5 -23.2 0.92", "34 (5 O) 1.88 2.02 -13.4 -13.6 -14.2 -14.8 0.83", "35 (4 O) 1.81 1.89 -16.5 -16.5 -17.2 -18.6 0.57", "36 (4 O) 1.82 1.93 22.5 22.5 23.5 24.5 0.97", "37 (4 O) 1.83 1.87 -14.5 -14.5 -15.1 -15.7 0.84", "38 (4 O) 1.83 1.83 -12.1 -12.0 -12.5 -13.4 0.76", "39 (4 O) 1.82 1.87 14.9 14.9 15.5 16.3 0.58", "40 (4 O) 1.79 1.90 -15.6 -15.5 -16.2 -17.0 0.56", "41 (4 O) 1.81 1.88 19.0 18.9 19.6 20.9 0.39", "42 (5 O) 1.85 2.23 -14.7 -14.9 -15.4 -15.7 0.16", "43 (4 O) 1.82 1.87 -10.3 -10.3 -10.6 -10.8 0.88", "44 (4 O) 1.83 1.90 -23.4 -23.5 -24.5 -25.8 0.55", "45 (5 O) 1.85 2.26 25.4 25.6 26.3 27.5 0.19", "46 (4 O) 1.83 1.96 22.2 22.3 23.3 24.3 0.77", "47 (4 O) 1.81 1.90 18.7 18.8 19.5 20.3 0.47"], "mean_size_of_C_Q_MHz": {"all": {"r²SCAN": 16.1, "LAK": 16.1, "HSE06": 16.8, "semicore r²SCAN": 17.6}, "the 20 with 4 O": {"r²SCAN": 16.0, "LAK": 15.9, "HSE06": 16.6, "semicore r²SCAN": 17.4}, "the 4 with 5 O": {"r²SCAN": 17.0, "LAK": 17.1, "HSE06": 17.7, "semicore r²SCAN": 18.3}}}, "⁶⁷Zn": {"columns": "the atom (and its neighbours), its shortest and longest bonds in Å, C_Q in MHz in r²SCAN, LAK, HSE06 and semicore r²SCAN, and η in r²SCAN", "rows": ["48 (4 O) 1.94 1.99 10.7 10.8 11.0 11.4 0.53", "49 (5 O) 1.96 2.50 -14.8 -15.1 -15.5 -15.1 0.66", "50 (4 O) 1.90 2.09 35.5 35.9 35.8 37.1 0.15", "51 (4 O) 1.91 2.02 21.2 21.5 21.7 21.9 0.45", "52 (4 O) 1.90 2.10 24.7 25.3 25.4 25.4 0.44", "53 (5 O) 1.99 2.37 -14.7 -14.9 -15.2 -15.6 0.99", "54 (4 O) 1.91 2.03 -16.6 -16.8 -17.2 -17.7 0.83", "55 (4 O) 1.91 2.09 20.0 20.5 20.7 20.4 0.32", "56 (4 O) 1.88 2.05 22.9 23.2 23.1 23.9 0.61", "57 (4 O) 1.95 1.99 -14.0 -14.2 -14.8 -14.7 0.78", "58 (4 O) 1.89 2.10 19.6 20.0 20.1 20.4 0.55", "59 (4 O) 1.89 2.03 16.7 17.0 17.1 -17.0 0.93", "60 (4 O) 1.97 2.02 -18.1 -18.4 -18.8 -19.0 0.33", "61 (4 O) 1.89 2.02 -20.8 -21.0 -21.7 -21.0 0.43", "62 (4 O) 1.93 2.04 17.7 18.0 18.3 18.4 0.53", "63 (4 O) 1.89 2.40 41.1 41.9 41.8 42.2 0.38", "64 (4 O) 1.86 2.04 -27.3 -27.4 -28.7 -27.0 0.64", "65 (3 O) 1.87 2.04 45.7 46.3 46.8 48.0 0.92", "66 (4 O) 1.93 2.09 27.9 28.3 28.1 29.9 0.27", "67 (4 O) 1.97 2.10 18.9 19.3 19.0 20.7 0.65", "68 (4 O) 1.92 2.03 9.2 9.4 9.4 9.1 0.13", "69 (5 O) 1.93 2.27 -15.2 -15.5 -15.7 -15.5 0.55", "70 (4 O) 1.92 2.19 45.2 46.2 45.5 48.2 0.46", "71 (4 O) 1.84 2.19 -39.7 -39.6 -41.9 -40.3 0.73"], "mean_size_of_C_Q_MHz": {"all": {"r²SCAN": 23.3, "LAK": 23.6, "HSE06": 23.9, "semicore r²SCAN": 24.2}, "the 20 with 4 O": {"r²SCAN": 23.4, "LAK": 23.7, "HSE06": 24.0, "semicore r²SCAN": 24.3}, "the 3 with 5 O": {"r²SCAN": 14.9, "LAK": 15.2, "HSE06": 15.5, "semicore r²SCAN": 15.4}}}, "¹⁷O": {"columns": "the atom (and its neighbours), its shortest and longest bonds in Å, C_Q in MHz in r²SCAN, LAK, HSE06 and semicore r²SCAN, and η in r²SCAN", "rows": ["72 (InGaZn) 1.82 2.18 4.43 4.15 4.65 4.43 0.27", "73 (Ga2Zn) 1.82 1.94 5.21 4.72 5.43 5.22 0.75", "74 (GaZn2) 1.81 1.94 4.36 4.01 4.51 4.36 0.78", "75 (InGaZn2) 1.83 2.19 -2.25 -2.00 -2.49 -2.27 0.45", "76 (In3Zn) 2.15 2.19 4.77 4.32 5.09 4.78 0.43", "77 (In2Zn) 1.96 2.12 -3.81 -3.64 -3.98 -3.81 0.43", "78 (InGaZn) 1.84 2.04 5.52 5.22 5.70 5.51 0.54", "79 (In2Ga) 1.84 2.11 5.39 4.94 5.63 5.40 0.08", "80 (InGa2Zn) 1.87 2.36 -1.20 -1.11 -1.29 -1.21 0.36", "81 (In4) 2.10 2.33 2.14 2.09 2.21 2.12 0.64", "82 (In4) 2.15 2.28 3.26 3.07 3.40 3.27 0.71", "83 (In3Ga) 2.11 2.23 -2.26 -2.05 -2.43 -2.25 0.71", "84 (InGaZn2) 1.85 2.18 2.17 2.10 2.22 2.17 0.56", "85 (In2Zn) 1.96 2.07 5.06 4.57 5.36 5.05 0.41", "86 (GaZn2) 1.81 1.93 4.35 4.00 4.48 4.33 0.78", "87 (InGa2Zn) 1.85 2.50 2.74 2.56 2.90 2.75 0.60", "88 (InGa2) 1.82 2.10 5.53 5.11 5.77 5.55 0.46", "89 (In2Ga) 1.83 2.15 4.36 3.90 4.66 4.37 0.53", "90 (In2Zn2) 1.94 2.36 1.23 1.10 1.30 1.23 0.51", "91 (InGaZn) 1.86 2.10 4.34 3.97 4.57 4.33 0.02", "92 (Ga2Zn) 1.87 1.99 4.42 4.24 4.54 4.42 0.91", "93 (InGa2) 1.83 2.23 5.66 5.20 5.93 5.68 0.43", "94 (InGaZn) 1.79 2.14 5.40 4.96 5.62 5.41 0.49", "95 (InGaZn) 1.83 2.14 5.33 4.98 5.51 5.33 0.30", "96 (Ga2Zn) 1.83 2.02 4.67 4.33 4.86 4.67 0.59", "97 (InZn2) 1.89 2.13 4.77 4.29 5.06 4.77 0.92", "98 (GaZn2) 1.85 1.91 5.18 4.72 5.35 5.19 0.96", "99 (InGa2Zn) 1.87 2.40 3.44 3.21 3.62 3.43 0.57", "100 (InGaZn) 1.79 2.10 4.12 3.70 4.34 4.13 0.66", "101 (Ga3) 1.85 1.92 5.35 4.94 5.55 5.36 0.14", "102 (GaZn3) 1.92 2.00 -1.44 -1.37 -1.50 -1.44 0.46", "103 (Ga2Zn) 1.82 1.96 4.31 3.96 4.47 4.32 0.71", "104 (InGa2) 1.83 2.08 4.77 4.34 5.04 4.78 0.20", "105 (InGa2Zn) 1.90 2.36 -2.40 -2.27 -2.51 -2.40 0.45", "106 (InGaZn) 1.85 2.06 4.99 4.46 5.26 4.99 0.61", "107 (Ga2Zn) 1.82 2.03 5.09 4.72 5.28 5.10 0.45", "108 (In3Ga) 1.96 2.23 -1.85 -1.83 -1.82 -1.84 0.27", "109 (In3Zn) 1.94 2.27 3.12 2.97 3.27 3.13 0.43", "110 (Ga2Zn) 1.83 2.06 4.89 4.56 5.06 4.90 0.56", "111 (In2Zn) 1.90 2.07 5.22 4.82 5.46 5.22 0.49", "112 (Ga2Zn) 1.83 1.86 4.85 4.48 5.06 4.87 0.19", "113 (GaZn3) 1.88 2.04 -2.00 -1.89 -2.10 -2.02 0.30", "114 (InZn2) 1.87 2.07 3.36 3.14 3.46 3.36 0.57", "115 (InGa2) 1.86 2.16 4.36 4.09 4.56 4.37 0.69", "116 (InGaZn) 1.84 2.07 5.34 4.81 5.60 5.33 0.61", "117 (InZn3) 1.98 2.05 3.05 2.83 -3.20 3.04 0.99", "118 (In2Zn2) 1.92 2.30 2.43 2.25 2.41 2.40 0.85", "119 (InGa2Zn) 1.87 2.59 4.03 3.81 4.20 4.05 0.29", "120 (In3Zn) 2.04 2.55 2.62 2.46 2.80 2.63 0.45", "121 (InGaZn) 1.83 2.07 5.12 4.77 5.26 5.12 0.70", "122 (In2Zn) 2.01 2.11 5.09 4.74 5.33 5.08 0.09", "123 (In2GaZn) 1.85 2.30 3.59 3.38 3.80 3.60 0.55", "124 (InGa2) 1.88 2.24 3.19 2.99 3.31 3.19 0.80", "125 (In3Ga) 1.83 2.48 -2.58 -2.53 -2.63 -2.59 0.32", "126 (In2Zn) 1.88 2.13 5.14 4.66 5.43 5.15 0.25", "127 (In4) 2.13 2.34 3.27 3.04 3.47 3.27 0.52", "128 (In2Ga2) 1.90 2.39 1.69 1.66 1.66 1.70 0.57", "129 (GaZn3) 1.87 2.17 4.64 4.38 4.81 4.65 0.23", "130 (InGaZn) 1.83 2.12 5.68 5.18 5.91 5.66 0.27", "131 (InGaZn2) 1.84 2.28 -2.73 -2.66 -2.80 -2.74 0.67", "132 (In3Zn) 2.06 2.20 -2.05 -1.95 -2.15 -2.04 0.45", "133 (In2Zn) 1.86 2.06 5.30 4.76 5.57 5.30 0.35", "134 (Ga3) 1.85 2.02 5.41 5.01 5.60 5.42 0.43", "135 (InGaZn2) 1.87 2.14 3.17 2.92 3.35 3.17 0.28", "136 (In2Ga2) 1.88 2.24 2.56 2.50 2.54 2.54 0.86", "137 (InGa2) 1.84 2.20 5.82 5.36 6.09 5.84 0.06", "138 (InGa2Zn) 1.89 2.24 -3.27 -3.18 -3.34 -3.28 0.66", "139 (In2GaZn) 1.89 2.26 2.80 2.79 2.77 2.78 0.91", "140 (InZn2) 1.87 2.08 4.40 3.99 4.59 4.40 0.56", "141 (GaZn2) 1.78 1.95 5.18 4.73 5.38 5.18 0.57", "142 (Ga2Zn2) 1.88 2.26 -2.62 -2.50 -2.73 -2.64 0.91", "143 (Ga2Zn) 1.82 2.03 5.30 4.84 5.52 5.32 0.75", "144 (Ga2Zn) 1.79 1.98 -4.15 -3.84 -4.37 -4.16 0.95", "145 (In3) 2.03 2.09 4.49 4.09 4.77 4.47 0.69", "146 (Ga2Zn) 1.85 2.13 4.11 3.91 4.23 4.11 0.54", "147 (In3) 2.08 2.13 3.87 3.55 4.09 3.86 0.66", "148 (In3Zn) 1.92 2.33 -1.89 -1.80 -1.95 -1.87 0.97", "149 (InGa2) 1.84 2.11 5.33 4.90 5.56 5.34 0.19", "150 (In3Zn) 2.01 2.42 -2.03 -1.78 -2.29 -2.03 0.46", "151 (In3Zn) 1.94 2.18 -2.39 -2.30 -2.40 -2.36 0.46", "152 (In2Ga) 1.81 2.18 5.06 4.57 5.36 5.07 0.90", "153 (In2Zn) 1.89 2.11 4.11 3.78 4.34 4.11 0.84", "154 (GaZn2) 1.84 1.95 5.61 5.18 5.78 5.61 0.42", "155 (Ga2Zn) 1.83 2.00 5.34 4.89 5.59 5.36 0.38", "156 (In2Ga2) 1.90 2.26 2.23 2.03 2.38 2.22 0.38", "157 (In3Zn) 1.99 2.30 -1.03 -0.91 -1.14 -1.02 0.55", "158 (InGa2) 1.84 2.18 6.13 5.71 6.35 6.14 0.05", "159 (In2Zn) 1.97 2.07 5.03 4.63 5.31 5.04 0.34", "160 (InGaZn) 1.82 2.11 5.72 5.29 5.93 5.72 0.42", "161 (In2GaZn) 1.81 2.37 2.64 2.31 2.88 2.64 0.85", "162 (GaZn2) 1.84 1.97 5.44 5.18 5.56 5.44 0.60", "163 (GaZn3) 1.91 2.27 2.81 -2.62 2.91 2.80 0.95", "164 (In2Ga) 1.88 2.16 6.87 6.53 7.10 6.87 0.10", "165 (In3) 2.02 2.12 5.19 4.62 5.51 5.18 0.33", "166 (GaZn2) 1.83 2.10 5.11 4.74 5.27 5.10 0.90", "167 (In2Zn2) 1.95 2.28 2.93 2.59 3.16 2.94 0.54"], "mean_size_of_C_Q_MHz": {"all": {"r²SCAN": 3.99, "LAK": 3.69, "HSE06": 4.16, "semicore r²SCAN": 3.99}, "the 57 with 3 metals": {"r²SCAN": 4.94, "LAK": 4.55, "HSE06": 5.15, "semicore r²SCAN": 4.94}, "the 39 with 4 metals": {"r²SCAN": 2.6, "LAK": 2.44, "HSE06": 2.72, "semicore r²SCAN": 2.6}}}, "run_times": ["r²SCAN ground state, with core levels and field gradients, in VASP (168 atoms): 925 s on 16 vCPUs (AMD EPYC).", "LAK ground state, with core levels and field gradients, in VASP (168 atoms): 1,311 s on 16 vCPUs (Intel Xeon).", "HSE06 ground state, with core levels and field gradients, in VASP (168 atoms): 3,405 s on 16 vCPUs (AMD EPYC).", "semicore r²SCAN ground state, with core levels and field gradients, in VASP (168 atoms): 2,971 s on 16 vCPUs (Intel Xeon)."]}